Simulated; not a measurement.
{"formula": "C7H2BrF4NO", "space_group": "P-1", "property": "effective masses", "method": {"name": "r²SCAN+rVV10 without spin–orbit coupling or phonons, as the bare bands' conductivity masses, averaged over each edge's carriers at 300 K", "program": "The DFT code and BoltzTraP2 26.3.1"}, "notes": ["A carrier's mass is the harmonic mean over directions.", "The distance to the next band is the least at one k-point, among the states within 0.1 eV of the edge.", "Values are capped at 50 mₑ. A heavier mass is only rough, and the interpolation's noise can make it far too light.", "Coordinates of k are in the reciprocal axes of the conventional cell.", "The remaining notes are on the crystal's structure and ground state.", "In a crystal of molecules, the gap in r²SCAN+rVV10 was typically 35 to 45% narrower than by G₀W₀ in our tests."], "structure": {"cell": {"a": 4.198, "b": 5.9, "c": 15.21, "alpha": 81.23, "beta": 83.19, "gamma": 86.78}, "sites": [["C", "2i", 0.0266, 0.4114, 0.319], ["C", "2i", 0.0289, 0.7289, 0.1962], ["C", "2i", 0.1123, 0.2956, 0.4045], ["C", "2i", 0.1165, 0.6315, 0.2789], ["C", "2i", 0.1525, 0.3895, 0.8512], ["C", "2i", 0.1614, 0.7021, 0.7293], ["C", "2i", 0.248, 0.6071, 0.8124], ["H", "2i", 0.0148, 0.1276, 0.4292], ["H", "2i", 0.4895, 0.3458, 0.5542], ["O", "2i", 0.3502, 0.2495, 0.5285], ["N", "2i", 0.2978, 0.3858, 0.4495], ["Br", "2i", 0.2696, 0.2579, 0.9626], ["F", "2i", 0.1225, 0.9394, 0.1626], ["F", "2i", 0.2643, 0.9102, 0.6947], ["F", "2i", 0.2946, 0.7559, 0.3192], ["F", "2i", 0.4282, 0.7264, 0.8537]], "relaxed_in": "r²SCAN+rVV10", "starting_structure": "a measured one from the Crystallography Open Database"}, "values": {"electron_mass_mₑ": 5.3, "electron_masses_by_direction_mₑ": {"at 6° from a": 2.2, "at 15° from the normal to the ab plane": 16, "at 14° from b": 18}, "electron_density_of_states_mass_mₑ": 7.4, "effective_density_of_conduction_states_at_300_K_per_cm3": 5e+20, "conduction_bottom_at": "near k = (0, 0.08, 0.33)", "distance_to_the_next_conduction_band_eV": 0.0, "hole_mass_mₑ": 5.4, "hole_masses_by_direction_mₑ": {"at 18° from the normal to the ab plane": 3.4, "at 7° from the normal to the bc plane": 3.8, "at 14° from b": "over 50"}, "hole_density_of_states_mass_mₑ": 8.4, "effective_density_of_valence_states_at_300_K_per_cm3": 6.1e+20, "valence_top_at": "zone-boundary point k = (0.5, 0, 0.5)", "distance_to_the_next_valence_band_eV": 0.0}, "ground_state": {"method": "r²SCAN+rVV10", "program": "dft", "energy_above_hull_meV_per_atom": 397, "magnetic_order": "none"}, "notes_on_the_results": {"notes": ["Holes, whose edge lies at the zone-boundary point k = (0.5, 0, 0.5): 3.44 mₑ at 18° from the normal to the ab plane, 3.83 at 7° from the normal to the bc plane and 150 at 14° from b, with a harmonic mean of 5.37. Their density-of-states mass, with all bands and valleys, is 8.39 mₑ. At the edge's own wavevector, the next band lies 0.08 eV lower. Among the states within 0.1 eV of the edge, that vertical distance falls to zero."], "on_the_method": {"known_error": "We have no test on crystals of molecules or on bands as narrow as its electrons' and holes', whose masses depend strongly on the functional, and whose real carriers often hop as small polarons."}}, "run_times": {"this_property": ["r²SCAN+rVV10 single point with band energies, 6 runs (32 atoms, 32 k-points): from 7 s (bands at 1 k-point) to 42 s (bands at 320 k-points) on 16 vCPUs (AMD EPYC), summing to 2.3 min.", "BoltzTraP2, band interpolation and Boltzmann transport (32 atoms, 6 bands, 515 irreducible k-points): 8 s on 4 vCPUs (AMD EPYC).", "Together these used 37 vCPU-minutes."]}}